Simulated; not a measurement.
{"formula": "CsAgTiO3", "space_group": "C2/c", "property": "spin–orbit splittings at the band edges", "method": {"name": "r²SCAN with spin–orbit coupling", "program": "dft", "known_error": "In our tests on 11 semiconductors with no atom heavier than tellurium, r²SCAN's split-off energies were typically 5% under the measured ones (in Carrier and Wei, arXiv:cond-mat/0403409), while its gaps are usually too narrow, and its spin splittings have had only one test against measurement (Sakano et al., arXiv:1205.3005)."}, "notes": ["The bands, and so the gap, were made self-consistent with spin–orbit coupling, with no atom moved.", "The crystal has an inversion, which with time reversal keeps every level twofold, so no band's spins are split.", "The remaining notes are on the crystal's structure and ground state.", "r²SCAN puts Cu's and Ag's filled d levels too high, so such a compound's gap is typically 0.8 to 1.5 eV too narrow, and can close."], "structure": {"cell": {"a": 6.471, "b": 12.685, "c": 5.616, "beta": 100.86}, "sites": [["Cs", "4e", 0, 0.2547, 0.25], ["Ag", "4e", 0, 0.5322, 0.25], ["Ti", "4e", 0, 0.9527, 0.25], ["O", "4e", 0, 0.817, 0.25], ["O", "8f", 0.1901, 0.0182, 0.0694]], "relaxed_in": "r²SCAN", "starting_structure": "a calculated one, made by putting other elements into a structure from the Materials Project or the Crystallography Open Database and relaxing it with the learned potential PET-OMat"}, "values": {"r²SCAN_gap_without_the_coupling_eV": 2.23, "r²SCAN_gap_with_the_coupling_eV": 2.21, "valence_top_at": "Γ", "conduction_bottom_at": "Γ", "valence_spin_splitting_meV": 0, "valence_spin_splitting_coefficient_α_eV_Å": 0, "conduction_spin_splitting_meV": 0, "conduction_spin_splitting_coefficient_α_eV_Å": 0}, "ground_state": {"method": "r²SCAN", "program": "dft", "energy_above_hull_meV_per_atom": 44, "magnetic_order": "none"}, "notes_on_the_results": {"notes": ["Without the coupling, neither edge is a threefold level that lies clear of the other bands, so no split-off energy is given."]}, "run_times": {"this_property": ["r²SCAN+SOC single point with band energies (12 atoms, 45 k-points, with a search for the band edges over many further k-points): 18 s on 16 vCPUs (Intel Xeon)."]}}